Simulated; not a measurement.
{"formula": "KNb8O14", "space_group": "Pbam", "property": "relaxed structure and formation energy", "method": {"name": "r²SCAN", "program": "dft", "known_error": "On oxides and halides in our tests, it missed measured formation enthalpies by 0.07 eV per atom and volumes by 1% on average. Its competing phases and elements may have used any of our builds. Put on one zero, their energies agreed within 0.13 meV per atom in nine of ten, but about one magnetic run in fifty ended in another state."}, "notes": ["A learned potential took the relaxation's first steps, and DFT finished it. No distortion of lower symmetry was looked for, except any that an order of spins or orbitals brings, so the crystal may be unstable against one.", "The hull is built from a list of measured and predicted phases of these elements, in the same method. Most of those were relaxed by a learned potential and then loosely by DFT, which in a few left the potential's cell as it was.", "In our tests the cohesive energies of 22 transition metals missed by 0.4 eV per atom on average, and a compound carries its elements' errors in proportion.", "The states at the Fermi level are averaged over about 0.1 eV.", "A label such as Nb1 counts that element's sites, in the structure's order.", "The formation energy is relative to bcc K, bcc Nb and O₂ molecules.", "Our list of phases has no other structure of this formula, so none was compared.", "Without a U, r²SCAN can turn an insulating oxide or halide with moments into a metal.", "r²SCAN can give a metal moments that are too large, or that the real one lacks, and can choose the wrong order."], "caution": "Some of these results are doubtful; see the notes after them.", "values": {"formation_energy_eV_per_atom": -2.668, "energy_above_hull_meV_per_atom": 0, "cohesive_energy_eV_per_atom": 6.67, "band_gap_eV": 0.0, "states_at_fermi_level_per_eV_per_atom": 0.14, "unenhanced_sommerfeld_coefficient_mJ_per_K2_per_mol_of_atoms": 0.33, "density_g_per_cm3": 5.88, "volume_Å3_per_atom": 12.35, "magnetic_order": "ferromagnetic", "kind_of_order_is_decided_in_this_method": false, "net_moment_μB_per_formula_unit": 0.99, "dimensions_of_bonding": 3, "is_polar": false, "nearest_neighbours_Å": {"Nb–O": 1.97, "K–O": 2.81}, "neighbours": {"K": "12 O at 2.81 to 2.96 Å [KO₁₂ cuboctahedron]", "Nb1 and Nb3": "5 O at 2.01 to 2.15 Å and 4 Nb at 2.77 to 2.85 Å [NbO₅ square pyramid]", "Nb2": "6 O at 1.97 to 2.05 Å [NbO₆ octahedron, angles 85 to 96°]", "O1": "2 Nb at 1.97 Å (180° apart) and 2 K at 2.96 Å", "O2": "4 Nb at 2.12 Å", "O3, O5 and O6": "3 Nb at 2.00 to 2.15 Å and 1 K at 2.81 to 2.95 Å", "O4": "3 Nb (1 at 1.99 and 2 at 2.13 Å)"}, "shortest_distances_of_other_pairs_Å": {"K–Nb": 3.55}, "lowest_mixture_of_other_formulas": [{"formula": "Nb2O3", "space_group": "R-3", "share_of_atoms": 0.652, "formation_energy_eV_per_atom": -2.586, "structure_is_by_analogy": true}, {"formula": "KNbO3", "space_group": "R3m", "share_of_atoms": 0.217, "formation_energy_eV_per_atom": -2.777, "structure_is_from": "the Materials Project"}, {"formula": "NbO2", "space_group": "I4_1/a", "share_of_atoms": 0.13, "formation_energy_eV_per_atom": -2.793, "structure_is_from": "the Materials Project"}], "energy_above_that_mixture_meV_per_atom": -13}, "structure": {"cell": {"a": 9.353, "b": 10.275, "c": 5.913}, "sites": [["K", "2a", 0, 0, 0], ["Nb", "4g", 0.1211, 0.3331, 0], ["Nb", "4h", 0.1137, 0.8389, 0.5], ["Nb", "8i", 0.1264, 0.5761, 0.2338], ["O", "2b", 0, 0, 0.5], ["O", "2d", 0, 0.5, 0.5], ["O", "4g", 0.2458, 0.157, 0], ["O", "4h", 0.2313, 0.6775, 0.5], ["O", "8i", 0.0056, 0.7517, 0.2503], ["O", "8i", 0.2462, 0.9103, 0.2543]], "relaxed_in": "r²SCAN", "before_relaxation": {"source": "a calculated one from the Materials Project", "space_group": "Pbam", "cell": {"a": 9.394, "b": 10.372, "c": 5.967}, "sites": [["K", "2a", 0, 0, 0], ["Nb", "4g", 0.121, 0.3347, 0], ["Nb", "4h", 0.1117, 0.8378, 0.5], ["Nb", "8i", 0.1281, 0.5758, 0.2358], ["O", "2b", 0, 0, 0.5], ["O", "2d", 0, 0.5, 0.5], ["O", "4g", 0.2462, 0.1575, 0], ["O", "4h", 0.2342, 0.6783, 0.5], ["O", "8i", 0.0047, 0.7515, 0.2498], ["O", "8i", 0.2455, 0.9108, 0.2539]]}}, "notes_on_the_results": {"notes": ["Through its 5 O, Nb1 shares corners with 10 Nb (Nb–O–Nb 85 to 176°). Through its 6 O, Nb2 shares edges with 2 Nb, and corners with 7 Nb (Nb–O–Nb 133 to 180°). Through its 5 O, Nb3 shares edges with 2 Nb, and corners with 7 Nb (Nb–O–Nb 84 to 180°). That count leaves out K.", "The relaxed crystal is itself among the listed phases, one from the Materials Project, and the Materials Project or the COD lists a sample in its space group.", "The magnetic order is undecided, since the lowest states are too close to rank with confidence."]}, "run_times": {"relaxation_and_ground_state": ["The learned potential PET-MAD, first guess at the structure, which DFT may not use (46 atoms): 12 s on 4 vCPUs (AMD EPYC).", "r²SCAN single point, 15 runs: from 9 s (46 atoms, 45 k-points, light settings) to 77 s (92 atoms, 3×3×3 k-mesh, spin-polarised, light settings) on 16 vCPUs (AMD EPYC), summing to 7.7 min.", "r²SCAN relaxation, 2 runs (46 atoms, 72 k-points, 8 steps): 39 s and 82 s (spin-polarised) on 16 vCPUs (AMD EPYC).", "r²SCAN single point with band energies, 2 runs (46 atoms, 168 k-points, spin-polarised): 53 s (bands at 4 k-points) and 2.0 min (bands at 111 k-points) on 16 vCPUs (AMD EPYC).", "Together these used 3.4 vCPU-hours."]}}